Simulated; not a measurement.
{"formula": "ScHf2InN", "space_group": "P4/mmm", "property": "orbital make-up of the electronic states", "method": {"name": "r²SCAN, with Löwdin's projections of the states", "program": "our DFT code", "known_error": "In our tests on 61 crystals, our DFT code and VASP agreed within 0.05 eV on a centre and 1 point on a share nine times in ten, but another choice of orbitals often changes a share by 10 to 60% of itself, and typically moves a centre by 0.1 eV, or by 0.3 for an early metal's d and 0.7 for a metal's p."}, "notes": ["Our DFT code projects the states on free atoms' orbitals, made orthogonal by Löwdin's method, and our own script averages over energy, so counts and shares are approximate.", "A shell's centre is the mean energy of the middle 80% of its filled states, over all its element's atoms, and its marks are the means around their 10% and 90% points. Its count includes its share of the bonds, so a formally empty shell has one too.", "What a shell has below the lowest energy that is counted, as in the 2s bands of N, O and F, is left out, so its count can be short.", "Energies are from the Fermi level, and states are counted down to −12 eV, or −17 for In 5s. A shell may have gaps between its marks, so its centre is a mean and needn't be a level. Weight in a distant band can pull a mark far out, and the centre too.", "Densities of states are of both spins, and are converged to about 5%, except beside narrow peaks and in dips. Those at the Fermi level are averaged over about 0.1 eV, so beside a steep edge they take in its tail.", "The rest of the states lies in shells that aren't named, such as most elements' outer s, or in no orbital, as between the atoms. Most metals' empty p shells aren't projected on, so their neighbours' counts and shares take in part of that weight.", "The d shell of Sc is wide enough to take in part of the neighbours' states, so its weight in the filled states and at the Fermi level can be too high.", "These states are calculated without spin–orbit coupling, which would split Hf 5d and In 5p."], "structure": {"cell": {"a": 4.425, "c": 4.49}, "sites": [["Sc", "1a", 0, 0, 0], ["Hf", "2e", 0, 0.5, 0.5], ["In", "1c", 0.5, 0.5, 0], ["N", "1b", 0, 0, 0.5]], "relaxed_in": "r²SCAN", "starting_structure": "a calculated one from the Alexandria database"}, "values": {"filled_shells": {"Sc 3d": {"electrons_per_atom": 1.8, "centre_eV": -2.36, "lower_mark_eV": -6.1, "upper_mark_eV": -0.3}, "Hf 5d": {"electrons_per_atom": 2.9, "centre_eV": -2.69, "lower_mark_eV": -6.4, "upper_mark_eV": -0.4}, "In 5s": {"electrons_per_atom": 1.1, "centre_eV": -6.97, "lower_mark_eV": -8.0, "upper_mark_eV": -4.9}, "In 5p": {"electrons_per_atom": 2.5, "centre_eV": -2.9, "lower_mark_eV": -5.2, "upper_mark_eV": -2.1}, "N 2p": {"electrons_per_atom": 4.1, "centre_eV": -5.41, "lower_mark_eV": -6.9, "upper_mark_eV": -3.9}}, "states_at_the_fermi_level_per_eV_per_atom": 0.62, "mean_states_per_eV_per_atom_in_ranges_from_the_fermi_level": {"−1.5 to 0 eV": 0.38, "−0.3 to 0 eV": 0.53, "0 to 0.3 eV": 0.63, "0 to 1.5 eV": 0.89}, "shares_at_the_fermi_level_percent": {"Hf 5d": 60, "Sc 3d": 24, "N 2p": 4, "In 5p": 3, "the rest": 9}, "states_at_the_fermi_level_per_eV_per_atom_of_its_element": {"Sc 3d": 0.76, "Hf 5d": 0.93, "In 5s": 0.005, "In 5p": 0.088, "N 2p": 0.11}}, "ground_state": {"method": "r²SCAN", "program": "our DFT code", "energy_above_hull_meV_per_atom": 106, "magnetic_order": "none"}, "notes_on_the_results": {"notes": ["Within 1.5 eV of the Fermi level the density of states, per eV and atom and averaged over about 0.1 eV, is highest (1.58) at +0.80 eV. It stays above half of that from +0.43 to +1.03 eV. Within 1.5 eV of the Fermi level it is lowest (0.19) at the lower end of that range."]}, "run_times": {"this_property": ["Our DFT code, r²SCAN single point with density of states (5 atoms, 8×8×8 k-mesh, 15×15×15 k-mesh for the density of states): 49 s on 4 vCPUs (Intel Xeon)."]}}